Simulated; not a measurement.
{"formula": "Ca2GeS4", "space_group": "P2_1", "property": "spin–orbit splittings at the band edges", "method": {"name": "r²SCAN with spin–orbit coupling", "program": "dft", "known_error": "In our tests on 11 semiconductors with no atom heavier than tellurium, r²SCAN's split-off energies were typically 5% under the measured ones (in Carrier and Wei, arXiv:cond-mat/0403409), while its gaps are usually too narrow, and its spin splittings have had only one test against measurement (Sakano et al., arXiv:1205.3005)."}, "notes": ["The bands, and so the gap, were made self-consistent with spin–orbit coupling, with no atom moved.", "Coordinates of k are in the reciprocal axes of the conventional cell.", "The remaining notes are on the crystal's structure and ground state.", "The gap in r²SCAN is typically 20 to 30% too narrow, by our tests."], "caution": "The crystal's structure or ground state is in some doubt; see the notes after the results.", "values": {"r²SCAN_gap_without_the_coupling_eV": 2.85, "r²SCAN_gap_with_the_coupling_eV": 2.85, "valence_top_at": "near k = (0.02, 0, 0.02)", "conduction_bottom_at": "Γ", "valence_spin_splitting_meV": 4, "valence_spin_splitting_coefficient_α_eV_Å": 0.08, "conduction_spin_splitting_meV": 0, "conduction_spin_splitting_coefficient_α_eV_Å": "under 0.05"}, "structure": {"cell": {"a": 6.539, "b": 6.745, "c": 7.68, "beta": 107.41}, "sites": [["Ca", "2a", 0.2194, 0, 0.0525], ["Ca", "2a", 0.2513, 0.0196, 0.5621], ["Ge", "2a", 0.241, 0.4651, 0.8083], ["S", "2a", 0.0112, 0.7327, 0.2608], ["S", "2a", 0.0338, 0.7311, 0.7533], ["S", "2a", 0.4304, 0.4073, 0.0927], ["S", "2a", 0.44, 0.4196, 0.6246]], "relaxed_in": "r²SCAN", "starting_structure": "a calculated one from the Open Quantum Materials Database"}, "ground_state": {"method": "r²SCAN", "program": "dft", "energy_above_hull_meV_per_atom": 58, "magnetic_order": "none"}, "notes_on_the_results": {"notes": ["Without the coupling, neither edge is a threefold level that lies clear of the other bands, so no split-off energy is given.", "Spins at the valence edge: the band's two branches lie 4.3 meV apart. The edge lies 0.031 Å⁻¹ from Γ, where time reversal makes them meet, and 1.0 meV higher than the band there. Near Γ they part by 2αk, with a linear coefficient α of 0.08 eV Å roughly along [2 0 1] and next to nothing across it. The spins keep mostly to one axis, roughly along [0 0 1]. Their component along it makes up 98% of their squared length, with each direction of k weighted by its splitting squared. Rashba's pattern makes up 63% of the spins' squared length, with the same weights.", "Spins at the conduction edge: the band's two branches lie within 1 meV of each other. Near Γ they have no splitting that is linear in k, or one with a coefficient under 0.05 eV Å. The fit gives about 0.009, which is too small to be resolved here.", "The remaining notes are on the crystal's structure and ground state.", "The crystal lies 58 meV per atom above another structure of this formula, one from the Materials Project in space group Pnma."]}, "run_times": {"this_property": ["r²SCAN+SOC single point with band energies (14 atoms, 30 k-points, with a search for the band edges over many further k-points): 68 s on 16 vCPUs (AMD EPYC)."]}}